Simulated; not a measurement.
{"formula": "RbHgICl2", "space_group": "Pmmn", "property": "electric field gradients and quadrupole couplings", "method": {"name": "r²SCAN+rVV10", "program": "dft", "known_error": "These runs use's own PAW data, which differ from the ground state's."}, "notes": ["The gradients are for atoms at rest. Vzz is the tensor's principal value of largest size. A coupling is the size of eQVzz/h, for the isotope's tabulated quadrupole moment Q (Stone, IAEA, INDC(NDS)-0833, 2021).", "Spin–orbit coupling is left out, which can move the gradients at and beside Hg and I. In our tests it moved some heavy elements' by next to nothing, and Bi's in Bi₂Se₃ by over half.", "We haven't compared a gradient at Hg with measurement, so the known error doesn't cover it.", "The remaining notes are on the crystal's structure and ground state.", "The gap of a halide in r²SCAN+rVV10 is typically 25 to 35% too narrow, by our tests.", "With spin–orbit coupling a gap in r²SCAN+rVV10 is usually too narrow, so it needn't be nearer the real one than the gap without."], "caution": "The crystal's structure or ground state is in some doubt; see the notes after the results.", "values": {"sites": {"Rb": {"Vzz_1e21_V_per_m2": -1.42, "asymmetry": 0.45, "isotope": "87Rb", "quadrupole_coupling_size_MHz": 4.57, "highest_NQR_line_MHz": 2.36}, "Hg": {"Vzz_1e21_V_per_m2": 42.6, "asymmetry": 0.66, "Vzz_axis": "along a", "isotope": "201Hg", "quadrupole_coupling_size_MHz": 399, "highest_NQR_line_MHz": 213}, "I": {"Vzz_1e21_V_per_m2": 73.8, "asymmetry": 0.03, "isotope": "127I", "quadrupole_coupling_size_MHz": 1227, "highest_NQR_line_MHz": 368}, "Cl": {"Vzz_1e21_V_per_m2": 12.9, "asymmetry": 0.07, "isotope": "35Cl", "quadrupole_coupling_size_MHz": 25.5, "highest_NQR_line_MHz": 12.8}}}, "structure": {"origin_choice": 2, "cell": {"a": 5.591, "b": 7.222, "c": 7.892}, "sites": [["Rb", "2a", 0.25, 0.25, 0.245], ["Hg", "2b", 0.25, 0.75, 0.4099], ["I", "2b", 0.25, 0.75, 0.0744], ["Cl", "4e", 0.25, 0.5023, 0.6351]], "relaxed_in": "r²SCAN+rVV10", "starting_structure": "a calculated one from the Alexandria database"}, "ground_state": {"method": "r²SCAN+rVV10", "program": "dft", "energy_above_hull_meV_per_atom": 45, "magnetic_order": "none"}, "notes_on_the_results": {"notes": ["The remaining notes are on the crystal's structure and ground state.", "The crystal's relaxation moved far from the starting structure.", "The crystal's relaxation began in space group P2_1/m with 10 atoms in the primitive cell, and ended within 0.03 Å of the higher symmetry of space group Pmmn."]}, "run_times": {"this_property": ["r²SCAN+rVV10 single point with electric field gradients (10 atoms, 120 k-points): 32 s on 4 vCPUs (Intel Xeon)."]}}